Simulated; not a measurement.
{"formula": "Ir3GaAl2", "space_group": "P4/mmm", "property": "orbital make-up of the electronic states", "method": {"name": "r²SCAN, with Löwdin's projections of the states", "program": "our DFT code", "known_error": "In our tests on 61 crystals, our DFT code and VASP agreed within 0.05 eV on a centre and 1 point on a share nine times in ten, but another choice of orbitals often changes a share by 10 to 60% of itself, and typically moves a centre by 0.1 eV, or by 0.3 for an early metal's d and 0.7 for a metal's p."}, "notes": ["Our DFT code projects the states on free atoms' orbitals, made orthogonal by Löwdin's method, and our own script averages over energy, so counts and shares are approximate.", "A shell's centre is the mean energy of the middle 80% of its filled states, over all its element's atoms, and its marks are the means around their 10% and 90% points. Its count includes its share of the bonds, so a formally empty shell has one too.", "Energies are from the Fermi level, and states are counted down to −12 eV, or −17 for Ga 4s, Ga 4p and Al 3p. A shell may have gaps between its marks, so its centre is a mean and needn't be a level. Weight in a distant band can pull a mark far out, and the centre too.", "Densities of states are of both spins, and are converged to about 5%, except beside narrow peaks and in dips. Those at the Fermi level are averaged over about 0.1 eV, so beside a steep edge they take in its tail.", "The rest of the states lies in shells that aren't named, such as most elements' outer s, or in no orbital, as between the atoms. Most metals' empty p shells aren't projected on, so their neighbours' counts and shares take in part of that weight.", "These states are calculated without spin–orbit coupling, which would split Ir 5d."], "values": {"filled_shells": {"Ir 5d": {"electrons_per_atom": 8.2, "centre_eV": -4.17, "lower_mark_eV": -7.0, "upper_mark_eV": -2.2}, "Ga 4s": {"electrons_per_atom": 1.0, "centre_eV": -9.27, "lower_mark_eV": -11.9, "upper_mark_eV": -6.0}, "Ga 4p": {"electrons_per_atom": 2.2, "centre_eV": -5.96, "lower_mark_eV": -10.2, "upper_mark_eV": -2.5}, "Al 3p": {"electrons_per_atom": 2.1, "centre_eV": -5.83, "lower_mark_eV": -9.7, "upper_mark_eV": -2.4}}, "states_at_the_fermi_level_per_eV_per_atom": 0.22, "mean_states_per_eV_per_atom_in_ranges_from_the_fermi_level": {"−1.5 to 0 eV": 0.13, "−0.3 to 0 eV": 0.15, "0 to 0.3 eV": 0.64, "0 to 1.5 eV": 0.49}, "shares_at_the_fermi_level_percent": {"Ir 5d": 74, "Al 3p": 10, "Ga 4p": 6, "Ga 4s": 2, "the rest": 8}, "states_at_the_fermi_level_per_eV_per_atom_of_its_element": {"Ir 5d": 0.33, "Ga 4s": 0.025, "Ga 4p": 0.083, "Al 3p": 0.069}}, "structure": {"cell": {"a": 3.004, "c": 9.006}, "sites": [["Ir", "1a", 0, 0, 0], ["Ir", "2g", 0, 0, 0.3314], ["Ga", "1d", 0.5, 0.5, 0.5], ["Al", "2h", 0.5, 0.5, 0.1656]], "relaxed_in": "r²SCAN", "starting_structure": "a calculated one from the Alexandria database"}, "ground_state": {"method": "r²SCAN", "program": "our DFT code", "energy_above_hull_meV_per_atom": 8, "magnetic_order": "none"}, "notes_on_the_results": {"notes": ["Within 1.5 eV of the Fermi level the density of states, per eV and atom and averaged over about 0.1 eV, is highest (0.96) at +0.25 eV. It stays above half of that from +0.12 to +0.72 eV. Within 1.5 eV of the Fermi level it is lowest (0.098) at −0.40 eV."]}, "run_times": {"this_property": ["Our DFT code, r²SCAN single point with density of states (6 atoms, 576 k-points, 3,872-point k-mesh for the density of states): 29 s on 4 vCPUs (AMD EPYC)."]}}